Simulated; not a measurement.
{"material": "amorphous Al₀.₇Y₀.₃O₁.₅ on monolayer MoTe₂", "family": "amorphous insulators on monolayer channels", "design": {"channel": "MoTe2", "host": "Al", "guest": "Y", "share": 0.3, "nitrogen": 0}, "what": "one periodic stack of amorphous Al₀.₇Y₀.₃O₁.₅ and monolayer MoTe₂, with two interfaces", "formula": "Al45Mo12Y19H8O100Te24", "method": "A stack is periodic, with one perfect trigonal prismatic sheet of 12 formula units between the two faces of a film of the insulator. The film was melted and quenched alone by the learned potential PET-MAD, with every mass set to 25 u, and four hydrogens on each face, which extra anions balance (two H₂O in an oxide). Restraints kept it within 21 Å, the anions apart, and each hydrogen on an anion near its face. That potential, with D3's dispersion, laid the sheet on the film and set the stack's height. Then r²SCAN+rVV10 relaxed its atoms for up to about eight steps at Γ, and r²SCAN at one other k-point lined up the sheet and the film's middle by the potentials at their atoms. The insulator's edges are medians over 6 cells of the glass alone, which PET-MAD quenched and r²SCAN relaxed. They are from PBE0 with 1/ε∞ of exact exchange, in one snapshot of PET-MAD's zero-point and 300 K vibrations. The sheet is cut from the 2H crystal, as r²SCAN+rVV10 relaxes that. Its edges are the free sheet's in HSE06, each moved as spin–orbit coupling moves r²SCAN's. The code is our DFT code, but for the crystal, the spin–orbit shifts and the glass's ε∞, which are VASP's.", "check_against_measurements": {"summary": "This method failed its check, against 20 barriers for holes by photoemission on MoS₂ and WS₂ of one or more layers. A change of insulator was 1.31 eV off (root mean square), where 0.5 was allowed and predicting no change gives 1.28. The values were 1.0 eV off, and the worst, one each of TiO₂ and ZnO, 2.5 eV. Three changes of channel on silica were 0.95 eV off, against 0.57. Six conduction edges by internal photoemission were from 0.4 eV too low to 1.4 eV too high. These figures are from before hydrogen was tethered to the anions in the melt. The channel's gap, which the barrier for electrons subtracts, is unchecked, as are the density, the permittivity and the bonds.", "properties": {}}, "caveats": ["The barriers rest on the dipoles of the film's faces, which the potential and the assumed amount of hydrogen set, and the standard errors leave that out. The potential feels no long-range field, and nothing keeps a film unpolarised. So a stack's barriers are for the film's middle, between faces whose own can differ by 2 eV. An insulator that is grown on a sheet may meet it quite differently, and its screening of the sheet's gap isn't included.", "A stack has a gap if r²SCAN gives it over 0.3 eV at its one k-point. The others are averaged in, and the mean is unsound if they are the majority.", "By our own rule, a cell is partly crystallised if its cations' strongest Bragg peak is over half a perfect crystal's. Glassy ones have 0.15 to 0.4 of it, and some lie between.", "The hybrid's gaps of these glasses can miss those of real films by about 2 eV either way. Silica's is 9.9 eV against a measured 8.9 (Afanas'ev and Stesmans, 2000).", "The quick quench leaves defects in some films, such as molecules of water, or silicon with under four anions."], "this_stack": {"electron_barrier_ev": 2.092, "hole_barrier_ev": 3.114, "r2scan_gap_at_one_k_point_ev": 1.47}, "mean_of_all_stacks": {"electron_barrier_ev": 2.07, "hole_barrier_ev": 3.133, "percent_with_a_gap": 100.0}, "partly_crystallised": false, "strongest_bragg_peak_of_the_cations": 0.195, "closest_pair_across_without_hydrogen": {"atoms": "Te–O", "angstrom": 2.71}, "hydrogens_on_no_anion": 0, "oxygens_with_two_or_more_hydrogens": 0, "quench_ps": 13.8, "structure_from_learned_potential": {"lattice_angstrom": [[12.271, 0.0, 0.0], [-6.135, 10.627, 0.0], [0.0, 0.0, 25.545]], "sites_fractional": [["Mo", 0.1615, 0.6802, 0.0555], ["Te", 0.8276, 0.3448, 0.9849], ["Te", 0.8272, 0.3468, 0.1251], ["Mo", 0.3274, 0.0146, 0.0561], ["Te", 0.9953, 0.6814, 0.9849], ["Te", 0.9937, 0.6796, 0.1253], ["Mo", 0.1608, 0.1801, 0.0551], ["Te", 0.8285, 0.8489, 0.9854], ["Te", 0.8277, 0.8473, 0.1266], ["Mo", 0.3286, 0.5138, 0.0543], ["Te", 0.9931, 0.1793, 0.9857], ["Te", 0.9952, 0.1812, 0.1266], ["Mo", 0.4947, 0.8466, 0.0554], ["Te", 0.1614, 0.5138, 0.9842], ["Te", 0.1632, 0.5138, 0.1255], ["Mo", 0.4933, 0.346, 0.0535], ["Te", 0.161, 0.0126, 0.9851], ["Te", 0.1605, 0.0144, 0.1262], ["Mo", 0.6624, 0.6829, 0.0553], ["Te", 0.3265, 0.346, 0.9831], ["Te", 0.3286, 0.3476, 0.1242], ["Mo", 0.8272, 0.014, 0.0565], ["Te", 0.4963, 0.6807, 0.9853], ["Te", 0.4941, 0.6799, 0.1251], ["Mo", 0.6594, 0.1788, 0.0552], ["Te", 0.3291, 0.8483, 0.9863], ["Te", 0.3275, 0.8466, 0.1258], ["Mo", 0.8287, 0.5134, 0.0542], ["Te", 0.4932, 0.178, 0.9842], ["Te", 0.4942, 0.1819, 0.1255], ["Mo", 0.9945, 0.8476, 0.0559], ["Te", 0.6618, 0.5151, 0.9841], ["Te", 0.661, 0.5151, 0.1224], ["Mo", 0.9952, 0.3472, 0.0555], ["Te", 0.6608, 0.0121, 0.9848], ["Te", 0.6587, 0.0123, 0.1264], ["Al", 0.967, 0.5159, 0.775], ["O", 0.2026, 0.6419, 0.2678], ["Al", 0.1867, 0.025, 0.5488], ["O", 0.8298, 0.4275, 0.622], ["Y", 0.4453, 0.9135, 0.4224], ["O", 0.0025, 0.4935, 0.7081], ["O", 0.6595, 0.5758, 0.428], ["O", 0.2111, 0.8036, 0.8681], ["Al", 0.3303, 0.7654, 0.3045], ["Y", 0.7838, 0.4479, 0.3038], ["O", 0.9353, 0.4063, 0.2723], ["O", 0.9974, 0.2564, 0.4565], ["Al", 0.3984, 0.1026, 0.8164], ["O", 0.7401, 0.3094, 0.5431], ["Al", 0.6922, 0.8063, 0.6657], ["O", 0.5503, 0.3115, 0.4859], ["O", 0.1744, 0.9701, 0.483], ["O", 0.797, 0.9952, 0.5182], ["Y", 0.3598, 0.1488, 0.4596], ["O", 0.5574, 0.3642, 0.6834], ["O", 0.2773, 0.2863, 0.6571], ["O", 0.5695, 0.6152, 0.2367], ["Al", 0.9735, 0.7456, 0.3465], ["O", 0.0634, 0.4461, 0.7999], ["O", 0.0203, 0.0633, 0.4313], ["Al", 0.2907, 0.9951, 0.3337], ["Y", 0.9454, 0.2256, 0.2912], ["O", 0.9583, 0.6977, 0.4146], ["O", 0.3049, 0.9469, 0.7912], ["O", 0.8022, 0.8979, 0.7255], ["Y", 0.8346, 0.0848, 0.4249], ["O", 0.3223, 0.7298, 0.3715], ["O", 0.3516, 0.1311, 0.6721], ["Al", 0.7321, 0.0221, 0.5754], ["O", 0.4189, 0.4121, 0.7419], ["O", 0.6971, 0.1784, 0.687], ["Al", 0.976, 0.9531, 0.6267], ["O", 0.367, 0.0339, 0.3945], ["Al", 0.4783, 0.2788, 0.342], ["O", 0.5578, 0.1738, 0.6074], ["O", 0.2047, 0.264, 0.3503], ["O", 0.3056, 0.4985, 0.84], ["Al", 0.7691, 0.8806, 0.3372], ["O", 0.8371, 0.1685, 0.7918], ["O", 0.3431, 0.7119, 0.7817], ["O", 0.6083, 0.6461, 0.6381], ["O", 0.6144, 0.0339, 0.3659], ["O", 0.4202, 0.7427, 0.8939], ["O", 0.8314, 0.185, 0.6004], ["Al", 0.9352, 0.5529, 0.6628], ["O", 0.6395, 0.4716, 0.5729], ["Al", 0.6345, 0.2304, 0.4923], ["Al", 0.4876, 0.8413, 0.5265], ["O", 0.077, 0.678, 0.634], ["Y", 0.3491, 0.3598, 0.8237], ["Y", 0.6748, 0.1907, 0.7846], ["O", 0.8007, 0.4165, 0.7822], ["O", 0.3328, 0.5018, 0.4066], ["Y", 0.5285, 0.4718, 0.4956], ["Y", 0.5868, 0.9907, 0.283], ["O", 0.7747, 0.8833, 0.4054], ["Y", 0.7178, 0.81, 0.4812], ["Y", 0.9573, 0.3965, 0.4251], ["O", 0.8978, 0.8454, 0.3165], ["O", 0.8053, 0.4264, 0.3893], ["O", 0.0655, 0.9791, 0.6852], ["O", 0.1232, 0.9029, 0.3413], ["Y", 0.931, 0.7987, 0.737], ["Al", 0.2503, 0.244, 0.2852], ["O", 0.3643, 0.9223, 0.2994], ["O", 0.8547, 0.2452, 0.3625], ["O", 0.391, 0.8307, 0.6844], ["O", 0.3387, 0.8013, 0.4977], ["O", 0.6304, 0.6613, 0.5401], ["O", 0.0939, 0.3835, 0.6318], ["O", 0.6076, 0.2519, 0.3356], ["Y", 0.2891, 0.7314, 0.6195], ["Al", 0.732, 0.256, 0.618], ["O", 0.1043, 0.4819, 0.3554], ["O", 0.2085, 0.5747, 0.5575], ["Al", 0.2408, 0.5713, 0.3966], ["Al", 0.0327, 0.7444, 0.5852], ["O", 0.389, 0.4645, 0.555], ["O", 0.8548, 0.6119, 0.6994], ["O", 0.553, 0.4463, 0.3225], ["O", 0.6213, 0.8324, 0.8234], ["Y", 0.4639, 0.2978, 0.6094], ["O", 0.3653, 0.359, 0.2486], ["Al", 0.2306, 0.4492, 0.5812], ["O", 0.2303, 0.4735, 0.7286], ["Al", 0.6957, 0.2055, 0.3763], ["Al", 0.2419, 0.5467, 0.7918], ["Al", 0.576, 0.7336, 0.274], ["Y", 0.0599, 0.0524, 0.3479], ["Al", 0.2991, 0.3469, 0.4034], ["O", 0.9101, 0.8153, 0.4931], ["O", 0.5213, 0.0922, 0.8479], ["O", 0.7423, 0.6877, 0.7745], ["O", 0.1437, 0.5671, 0.4499], ["O", 0.5466, 0.9704, 0.7572], ["O", 0.4228, 0.3084, 0.4], ["Al", 0.0793, 0.4062, 0.6979], ["Al", 0.155, 0.0945, 0.8066], ["O", 0.7589, 0.1523, 0.2497], ["Y", 0.6774, 0.4905, 0.7492], ["Al", 0.6384, 0.5886, 0.3597], ["O", 0.0897, 0.1557, 0.2692], ["Al", 0.1498, 0.834, 0.8103], ["O", 0.8843, 0.0542, 0.3389], ["O", 0.8303, 0.81, 0.6298], ["Y", 0.4301, 0.8806, 0.8391], ["O", 0.2495, 0.1723, 0.7502], ["Al", 0.3293, 0.4344, 0.6912], ["O", 0.3462, 0.5372, 0.6376], ["O", 0.4594, 0.7766, 0.2723], ["O", 0.624, 0.7129, 0.3373], ["O", 0.4896, 0.0778, 0.4919], ["O", 0.2972, 0.1519, 0.8451], ["Al", 0.0028, 0.2614, 0.7918], ["O", 0.079, 0.0805, 0.5311], ["O", 0.868, 0.6422, 0.5785], ["Al", 0.0577, 0.5386, 0.3017], ["Al", 0.0006, 0.2356, 0.5996], ["O", 0.3315, 0.1541, 0.3099], ["O", 0.4617, 0.7383, 0.577], ["O", 0.9734, 0.0945, 0.6284], ["Al", 0.2047, 0.1266, 0.6849], ["Al", 0.5228, 0.4635, 0.2542], ["Y", 0.4701, 0.0368, 0.6824], ["Al", 0.7982, 0.5541, 0.417], ["O", 0.3459, 0.13, 0.555], ["Al", 0.6818, 0.7892, 0.7705], ["Y", 0.8204, 0.0893, 0.6997], ["O", 0.6991, 0.8949, 0.2772], ["O", 0.2549, 0.2722, 0.4653], ["Al", 0.4204, 0.2633, 0.7219], ["O", 0.7912, 0.6131, 0.3464], ["Al", 0.1022, 0.218, 0.491], ["O", 0.5563, 0.4296, 0.8275], ["O", 0.5786, 0.9916, 0.5581], ["Al", 0.4646, 0.8074, 0.7362], ["O", 0.8342, 0.5393, 0.487], ["Al", 0.7832, 0.4701, 0.5572], ["Al", 0.1943, 0.6597, 0.5057], ["Al", 0.4598, 0.0484, 0.5617], ["O", 0.7043, 0.9416, 0.6361], ["O", 0.0814, 0.7118, 0.5232], ["Al", 0.7258, 0.6496, 0.5939], ["O", 0.5693, 0.7543, 0.7194], ["Al", 0.9578, 0.7025, 0.4836], ["O", 0.034, 0.6861, 0.7834], ["O", 0.3487, 0.9247, 0.5996], ["O", 0.0714, 0.9262, 0.8018], ["O", 0.1151, 0.3041, 0.5491], ["O", 0.1002, 0.2039, 0.8176], ["Al", 0.4839, 0.6115, 0.5917], ["O", 0.0749, 0.9048, 0.5896], ["O", 0.9921, 0.6339, 0.3102], ["O", 0.0054, 0.2534, 0.7216], ["O", 0.7231, 0.2084, 0.4443], ["O", 0.4916, 0.1984, 0.7626], ["Al", 0.029, 0.9679, 0.4786], ["O", 0.5616, 0.8497, 0.467], ["O", 0.6375, 0.414, 0.2387], ["H", 0.9029, 0.8475, 0.2786], ["H", 0.2268, 0.6181, 0.2357], ["H", 0.7666, 0.2182, 0.2267], ["H", 0.6505, 0.4013, 0.2025], ["H", 0.6025, 0.4355, 0.8588], ["H", 0.5866, 0.7776, 0.8534], ["H", 0.3826, 0.6569, 0.8807], ["H", 0.1658, 0.7307, 0.8897]]}, "structure_after_r2scan": {"lattice_angstrom": [[12.271, 0.0, 0.0], [-6.135, 10.627, 0.0], [0.0, 0.0, 25.545]], "sites_fractional": [["Mo", 0.1892, 0.7116, 0.0474], ["Te", 0.8554, 0.3764, 0.9768], ["Te", 0.8538, 0.3752, 0.118], ["Mo", 0.3559, 0.0468, 0.0482], ["Te", 0.0211, 0.7112, 0.9779], ["Te", 0.0225, 0.7098, 0.1185], ["Mo", 0.1875, 0.2109, 0.0475], ["Te", 0.8565, 0.8785, 0.9779], ["Te", 0.8571, 0.88, 0.1197], ["Mo", 0.3582, 0.5463, 0.0464], ["Te", 0.0216, 0.2112, 0.9769], ["Te", 0.0226, 0.2118, 0.1189], ["Mo", 0.523, 0.8754, 0.047], ["Te", 0.1886, 0.5444, 0.9769], ["Te", 0.191, 0.5452, 0.1173], ["Mo", 0.521, 0.3757, 0.0469], ["Te", 0.1872, 0.0429, 0.9776], ["Te", 0.189, 0.0459, 0.1189], ["Mo", 0.6914, 0.7138, 0.0493], ["Te", 0.355, 0.3766, 0.9763], ["Te", 0.3558, 0.3788, 0.117], ["Mo", 0.857, 0.0455, 0.0481], ["Te", 0.5274, 0.7113, 0.9767], ["Te", 0.5221, 0.7112, 0.1184], ["Mo", 0.6867, 0.2101, 0.047], ["Te", 0.3582, 0.8811, 0.9786], ["Te", 0.3568, 0.878, 0.1176], ["Mo", 0.8571, 0.543, 0.0475], ["Te", 0.5208, 0.2104, 0.9761], ["Te", 0.522, 0.2113, 0.1184], ["Mo", 0.0221, 0.8775, 0.0488], ["Te", 0.6898, 0.5458, 0.978], ["Te", 0.6898, 0.5443, 0.1161], ["Mo", 0.0216, 0.3766, 0.048], ["Te", 0.6895, 0.0436, 0.9767], ["Te", 0.6872, 0.0429, 0.1172], ["Al", 0.9619, 0.5105, 0.7772], ["O", 0.1991, 0.6358, 0.2698], ["Al", 0.1806, 0.0172, 0.5498], ["O", 0.8228, 0.4218, 0.6245], ["Y", 0.4426, 0.9093, 0.4245], ["O", 0.9966, 0.4879, 0.7102], ["O", 0.6506, 0.5611, 0.4276], ["O", 0.2065, 0.7992, 0.8681], ["Al", 0.3261, 0.76, 0.3064], ["Y", 0.7789, 0.4401, 0.3013], ["O", 0.9319, 0.3988, 0.273], ["O", 0.9938, 0.2489, 0.4575], ["Al", 0.3926, 0.0971, 0.8185], ["O", 0.7313, 0.3006, 0.5467], ["Al", 0.6858, 0.7997, 0.6681], ["O", 0.545, 0.3053, 0.4882], ["O", 0.1717, 0.9635, 0.4842], ["O", 0.7919, 0.9891, 0.522], ["Y", 0.3559, 0.1435, 0.4611], ["O", 0.5511, 0.3582, 0.6854], ["O", 0.2731, 0.28, 0.66], ["O", 0.5561, 0.6077, 0.2364], ["Al", 0.9668, 0.7354, 0.3476], ["O", 0.0577, 0.4404, 0.8021], ["O", 0.0139, 0.0516, 0.4296], ["Al", 0.2841, 0.9868, 0.3358], ["Y", 0.9386, 0.217, 0.2913], ["O", 0.9491, 0.6828, 0.415], ["O", 0.3009, 0.9429, 0.7915], ["O", 0.7956, 0.8909, 0.728], ["Y", 0.8283, 0.0791, 0.4241], ["O", 0.3186, 0.7246, 0.3735], ["O", 0.3457, 0.1241, 0.675], ["Al", 0.7257, 0.0163, 0.5785], ["O", 0.4139, 0.4069, 0.7443], ["O", 0.6906, 0.1727, 0.6899], ["Al", 0.9694, 0.9453, 0.6291], ["O", 0.3617, 0.028, 0.3963], ["Al", 0.4706, 0.2691, 0.3417], ["O", 0.5501, 0.1661, 0.6108], ["O", 0.2007, 0.2581, 0.3502], ["O", 0.3006, 0.4913, 0.8414], ["Al", 0.7623, 0.8719, 0.3385], ["O", 0.8301, 0.1624, 0.7947], ["O", 0.3367, 0.7049, 0.7835], ["O", 0.6014, 0.64, 0.6398], ["O", 0.614, 0.0337, 0.3696], ["O", 0.3909, 0.7259, 0.8965], ["O", 0.8254, 0.1786, 0.6041], ["Al", 0.9285, 0.547, 0.6652], ["O", 0.6327, 0.465, 0.575], ["Al", 0.6299, 0.2241, 0.4945], ["Al", 0.4806, 0.836, 0.5292], ["O", 0.0686, 0.6715, 0.6355], ["Y", 0.3492, 0.3562, 0.827], ["Y", 0.669, 0.186, 0.7884], ["O", 0.7959, 0.4111, 0.7845], ["O", 0.3279, 0.4947, 0.4074], ["Y", 0.5227, 0.4663, 0.4971], ["Y", 0.5822, 0.9874, 0.2873], ["O", 0.7618, 0.8765, 0.4067], ["Y", 0.7142, 0.8077, 0.4838], ["Y", 0.9547, 0.39, 0.4264], ["O", 0.8907, 0.8342, 0.319], ["O", 0.794, 0.4097, 0.3887], ["O", 0.0595, 0.9709, 0.6872], ["O", 0.1165, 0.8926, 0.3433], ["Y", 0.9245, 0.792, 0.7399], ["Al", 0.2438, 0.2364, 0.2848], ["O", 0.3605, 0.9169, 0.3019], ["O", 0.8526, 0.2387, 0.364], ["O", 0.3855, 0.8264, 0.6867], ["O", 0.3327, 0.7943, 0.4989], ["O", 0.6247, 0.6551, 0.5415], ["O", 0.0877, 0.3763, 0.6343], ["O", 0.6011, 0.2439, 0.3343], ["Y", 0.2815, 0.7248, 0.6225], ["Al", 0.7252, 0.2499, 0.6207], ["O", 0.1003, 0.4787, 0.3571], ["O", 0.2013, 0.5686, 0.5598], ["Al", 0.2371, 0.5661, 0.3982], ["Al", 0.0255, 0.7374, 0.5858], ["O", 0.3824, 0.4596, 0.5565], ["O", 0.8476, 0.6056, 0.7015], ["O", 0.5429, 0.4355, 0.3214], ["O", 0.612, 0.8216, 0.8268], ["Y", 0.4581, 0.2914, 0.6116], ["O", 0.3604, 0.3446, 0.2465], ["Al", 0.2238, 0.4431, 0.5836], ["O", 0.224, 0.4672, 0.7306], ["Al", 0.6964, 0.2111, 0.3784], ["Al", 0.2356, 0.5398, 0.7939], ["Al", 0.57, 0.728, 0.2746], ["Y", 0.0546, 0.0446, 0.3469], ["Al", 0.2943, 0.3395, 0.4038], ["O", 0.9062, 0.8086, 0.4922], ["O", 0.5144, 0.0848, 0.85], ["O", 0.7363, 0.6811, 0.7771], ["O", 0.14, 0.5593, 0.4518], ["O", 0.543, 0.9638, 0.7596], ["O", 0.417, 0.2993, 0.4002], ["Al", 0.0727, 0.3997, 0.7003], ["Al", 0.1495, 0.0903, 0.809], ["O", 0.7505, 0.1457, 0.2512], ["Y", 0.6713, 0.4833, 0.7518], ["Al", 0.6303, 0.5765, 0.3593], ["O", 0.0827, 0.1502, 0.2695], ["Al", 0.1454, 0.8299, 0.8107], ["O", 0.8787, 0.0457, 0.3394], ["O", 0.8234, 0.8027, 0.6321], ["Y", 0.422, 0.8731, 0.8415], ["O", 0.2434, 0.1669, 0.7523], ["Al", 0.3235, 0.4281, 0.6937], ["O", 0.3399, 0.5303, 0.6399], ["O", 0.4558, 0.7739, 0.2746], ["O", 0.6196, 0.7032, 0.3372], ["O", 0.4851, 0.0717, 0.4942], ["O", 0.2919, 0.1465, 0.8471], ["Al", 0.9959, 0.255, 0.7948], ["O", 0.0751, 0.0745, 0.5302], ["O", 0.8605, 0.6358, 0.5786], ["Al", 0.0531, 0.5316, 0.3025], ["Al", 0.9944, 0.2285, 0.6021], ["O", 0.3221, 0.1436, 0.3109], ["O", 0.4554, 0.7326, 0.5794], ["O", 0.9694, 0.0878, 0.6303], ["Al", 0.1982, 0.1189, 0.6874], ["Al", 0.5157, 0.4569, 0.2529], ["Y", 0.4645, 0.0314, 0.6857], ["Al", 0.7883, 0.5391, 0.4169], ["O", 0.3397, 0.1233, 0.5572], ["Al", 0.6753, 0.7822, 0.7731], ["Y", 0.8118, 0.0828, 0.7033], ["O", 0.6932, 0.8889, 0.2792], ["O", 0.2507, 0.2666, 0.4661], ["Al", 0.4137, 0.258, 0.724], ["O", 0.7826, 0.5989, 0.3467], ["Al", 0.0993, 0.2138, 0.493], ["O", 0.5561, 0.4286, 0.831], ["O", 0.5721, 0.9857, 0.5613], ["Al", 0.4584, 0.8012, 0.7383], ["O", 0.8257, 0.5271, 0.4877], ["Al", 0.7757, 0.4622, 0.5591], ["Al", 0.1884, 0.6534, 0.5073], ["Al", 0.4525, 0.0424, 0.5643], ["O", 0.6977, 0.9356, 0.6393], ["O", 0.073, 0.7028, 0.524], ["Al", 0.7193, 0.6431, 0.5957], ["O", 0.5631, 0.7476, 0.722], ["Al", 0.9481, 0.6913, 0.484], ["O", 0.029, 0.6811, 0.7845], ["O", 0.3386, 0.9149, 0.5999], ["O", 0.0666, 0.9213, 0.8034], ["O", 0.1094, 0.2974, 0.5515], ["O", 0.0922, 0.1967, 0.82], ["Al", 0.4767, 0.6053, 0.5936], ["O", 0.0667, 0.8977, 0.5906], ["O", 0.9844, 0.6246, 0.3101], ["O", 0.9978, 0.2475, 0.7244], ["O", 0.7217, 0.206, 0.4468], ["O", 0.4868, 0.1969, 0.7658], ["Al", 0.0266, 0.9611, 0.4777], ["O", 0.5571, 0.8457, 0.4702], ["O", 0.6409, 0.4228, 0.2358], ["H", 0.8911, 0.83, 0.2811], ["H", 0.2188, 0.6231, 0.2345], ["H", 0.7585, 0.2058, 0.225], ["H", 0.6658, 0.4343, 0.1994], ["H", 0.6072, 0.4526, 0.8621], ["H", 0.5928, 0.7714, 0.8581], ["H", 0.3686, 0.6442, 0.8813], ["H", 0.1643, 0.7225, 0.8879]]}, "definitions": "The barrier for holes is the channel's valence edge less the insulator's, and that for electrons is the insulator's conduction edge less the channel's. By our own rule, the glass's valence edge passes over one filled level for every 20 anions, which in oxides usually puts it 0.2 to 0.7 eV under the highest, and with nitrogen can put it further. Its conduction edge passes over up to as many empty levels that are spread over fewer than ten atoms.", "run_times": ["r²SCAN and HSE06 on the channel in our DFT code, 2 runs (3 to 12 atoms): 17 to 235 s each on 16 vCPUs (AMD EPYC, Intel Xeon).", "melt, quench and vibrations of the glass with PET-MAD, 6 runs (115 atoms): 1,015 to 2,264 s each on 4 vCPUs (AMD EPYC, Intel Xeon).", "r²SCAN relaxation of the glass in our DFT code, 6 runs (115 atoms): 102 to 998 s each on 16 vCPUs (AMD EPYC, Intel Xeon).", "levels of the glass in our DFT code, once with HSE06 and twice with dielectric-dependent PBE0, 6 runs (115 atoms): 194 to 282 s each on 16 vCPUs (AMD EPYC, Intel Xeon).", "melt and quench of the film with PET-MAD, 16 runs (172 atoms): 1,478 to 4,420 s each on 4 vCPUs (AMD EPYC, Intel Xeon).", "relaxation of the sheet on the film with PET-MAD and D3, 16 runs (208 atoms): 349 to 1,325 s each on 4 vCPUs (AMD EPYC, Intel Xeon).", "r²SCAN+rVV10 relaxation of the stack in our DFT code, 16 runs (208 atoms): 93 to 242 s each on 16 vCPUs (AMD EPYC, Intel Xeon)."]}